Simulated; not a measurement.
{"what": "The passage of one N atom through monolayer h-BN with a single B vacancy.", "series": ["Non-metal atoms through monolayer h-BN with a single B vacancy (the atom changes)", "N atoms through openings in monolayer h-BN (the opening changes)"], "method": "Plane-wave PAW DFT in VASP 6.6.1, with Gaussian smearing of 0.01 eV, and a correction of the energy for the cell's dipole. Structures, and every value that names no other method, are from r²SCAN+rVV10 on Γ alone, at its own lattice constant. Structures, paths and vibrations are on quicker settings (450 eV, coarser grids and softer datasets), and the values under energies are single points at 500 eV. At each minimum and top the next lower total moment was tried too. So was the next higher, if the free guest and the empty sheet have that much, if moments were opposed, or if the gap for turning a spin was under 1.2 eV. Where a low-lying state had two or more unpaired electrons on separate atoms, one start with those opposed was tried as well. The values of HSE06+D3(BJ), rev-vdW-DF2, RPBE+D3(0) are single points at those structures, from r²SCAN+rVV10's lowest spin state and any of another total within 0.4 eV, and not their own minima or saddles. D3 is added by the library dftd3, with no three-body term. The periodic cell is neutral, with one guest, and the sheet free-standing, with no substrate or field. Spin is collinear, with no spin–orbit coupling. Energies are static, with no zero-point or thermal terms, except where they say so.", "search": "The learned potential PET-MAD-S 1.6 proposed the structures: it dropped the atom on up to ten spots of each face (or of one, where they're alike) and put it at 16 random places in the sheet, all within 2.3 Å of the defect's middle, and relaxed 1 way through, of which 1 had its minima relaxed in DFT. The minima and tops given here were then relaxed in r²SCAN+rVV10, with every atom free and the cell fixed, by our own optimiser. A hop's images were roughly relaxed across it, each with a spring to its proposed place, and its saddle was then converged with no spring. A saddle's order was tested only in the guest's own vibrations. The atom was also dropped into the widest channel in r²SCAN+rVV10 itself, and straight over the potential's best landing if that lay within the sheet and no other drop had reached it. The path is the lowest over all those hops, which may be joined through copies by symmetry. Hops that looked far lower than the highest weren't climbed. No path was tried on which the atom stays behind in place of one of the sheet's, or carries one away, so a lower route may exist.", "lab_check": "This kind missed its only measured barrier: r²SCAN+rVV10 gives 4.2 eV for H through flat graphene, four times the 1.0 eV that one lab infers for it (Sun et al., arXiv:1912.09220), perhaps of another process. H's binding to graphene is within 3% of a value inferred from its lifetime on graphite, and Si's bond in graphene's vacancy within 4% of its imaged length. Six of seven observed sites or moments are right. The exception is H on h-BN, which is seen on B in a thin film, and here rests unbonded. Nothing is checked for the chalcogenides, or for a barrier at a defect.", "known_errors": "The search can miss a lower path or minimum. Two random cases that were searched again, harder and from another seed, gave the same within 1 meV, which is too few to say how often. The cell's size is still untested for atoms. The other functionals are at the main one's lattice constant, so part of their spread is strain. In graphene and h-BN, RPBE gains about 0.8 eV for each Å by which the sheet's bonds lengthen in all, which can be most of a low barrier, and rev-vdW-DF2 a third of that. ", "definitions": "A minimum counts if the guest has pulled none of the sheet's atoms from its place and lies within 3.1 Å of the defect's axis, or else only where no other was found. A landing is the lowest such one that an atom dropped from that side relaxed into, which can lie within the sheet, or any lower one on the paths at over 0.5 Å from the middle on that side, if the way from there has the same top. A barrier is the path's top over that landing, so it leaves out the energy to get away again afterwards. The binding energy is the free atom's and the empty sheet's, less that of the deepest minimum that counts, which needn't lie on the path. A height is over the sheet's middle plane, as that lies about the atom. ", "empty_sheet": {"cell": "N36B35", "lattice_constant_A": 2.498, "faces_are_alike": true, "widest_straight_channel_radius_to_the_nuclei_A": 1.55, "buckling_A": 0.58, "cell_moment_muB": {"r²SCAN+rVV10": 1.0, "HSE06+D3(BJ)": 1.0, "rev-vdW-DF2": 1.0, "RPBE+D3(0)": 1.0}, "largest_opposed_moments_in_the_atoms'_spheres_muB": {"r²SCAN+rVV10": [0.61, -0.55], "HSE06+D3(BJ)": [0.62, -0.57], "rev-vdW-DF2": [0.52, -0.38], "RPBE+D3(0)": [0.53, -0.42]}, "gap_between_the_cells_levels_at_Γ_eV": {"r²SCAN+rVV10": 1.27, "HSE06+D3(BJ)": 2.17}, "about": "It was relaxed from the lowest form that an earlier search, in our DFT code, had found from starts near the plain cut. One whose atoms have hopped to other sites could be lower.", "largest_move_as_the_opening_relaxed_A": 0.33}, "free_atom_moment_muB": {"r²SCAN+rVV10": 3.0, "HSE06+D3(BJ)": 3.0, "rev-vdW-DF2": 3.0, "RPBE+D3(0)": 3.0}, "outcome": "In r²SCAN+rVV10 the top lies 7.4 eV under the free atom, so the barrier and any rate are only those of moving between two bound sites, and not of getting free. In r²SCAN+rVV10 the opening holds the atom 7.9 eV more tightly than the perfect sheet's face does, so getting away costs more than passing. The guest is one of the sheet's own elements, so it can fill an empty site, or change places with one of the sheet's atoms. Only its own passage was searched, and such an exchange may be far easier, so no rate is given.", "energies": {"barrier_from_above_eV": {"r²SCAN+rVV10": 0.73, "HSE06+D3(BJ)": 0.58, "rev-vdW-DF2": 0.67, "RPBE+D3(0)": 0.74}, "binding_energy_eV": {"r²SCAN+rVV10": 8.09, "HSE06+D3(BJ)": 8.6, "rev-vdW-DF2": 8.89, "RPBE+D3(0)": 8.37}, "top_over_the_free_atom_eV": {"r²SCAN+rVV10": -7.36, "HSE06+D3(BJ)": -8.02, "rev-vdW-DF2": -8.22, "RPBE+D3(0)": -7.62}, "deepest_minimum_over_half_a_molecule_of_N₂_eV": {"r²SCAN+rVV10": -3.31, "HSE06+D3(BJ)": -3.73, "rev-vdW-DF2": -3.77, "RPBE+D3(0)": -3.33}, "top_over_half_a_molecule_of_N₂_eV": {"r²SCAN+rVV10": -2.59, "HSE06+D3(BJ)": -3.15, "rev-vdW-DF2": -3.11, "RPBE+D3(0)": -2.59}, "deepest_minimum_over_an_adatom_on_the_perfect_sheet_eV": {"r²SCAN+rVV10": -7.91, "HSE06+D3(BJ)": -8.4, "rev-vdW-DF2": -8.37, "RPBE+D3(0)": -7.95}, "top_over_an_adatom_on_the_perfect_sheet_eV": {"r²SCAN+rVV10": -7.18, "HSE06+D3(BJ)": -7.82, "rev-vdW-DF2": -7.71, "RPBE+D3(0)": -7.21}}, "agreement": {"barrier_from_above": "The 4 functionals span 0.16 eV (22% of r²SCAN+rVV10's value), and agree on the sign.", "binding_energy": "The 4 functionals span 0.80 eV (10% of r²SCAN+rVV10's value), and agree on the sign.", "top_over_the_free_atom": "The 4 functionals span 0.86 eV (12% of r²SCAN+rVV10's value), and agree on the sign."}, "the_guest's_vibrations_per_cm": {"about": "Harmonic, and negative where imaginary. The sheet is held still, so the top's lowest, which is taken as the one along the path, can be real. Those under about 100, or 200 for H, are within the noise.", "at_the_landing_from_above": [604, 827, 828], "at_the_top": [-526, 1065, 1065]}, "what_zero_point_energy_would_add_to_the_barrier_eV": -0.01, "landing_from_above": {"height_A": 0.49, "nearest_neighbours_A": {"N": [1.48, 1.48, 1.48]}, "moment_in_the_guest's_paw_sphere_muB": 0.0, "guest_bader_charge_e": 0.01, "largest_move_of_a_sheet_atom_A": 0.4, "cell_moment_muB": 0, "gap_between_the_cells_levels_at_Γ_eV": {"r²SCAN+rVV10": 3.9, "HSE06+D3(BJ)": 4.47}}, "top_of_the_path": {"height_A": 0.0, "nearest_neighbours_A": {"N": [1.42, 1.42, 1.42]}, "moment_in_the_guest's_paw_sphere_muB": 0.0, "guest_bader_charge_e": -0.09, "largest_move_of_a_sheet_atom_A": 0.34, "cell_moment_muB": 0, "gap_between_the_cells_levels_at_Γ_eV": {"r²SCAN+rVV10": 2.58, "HSE06+D3(BJ)": 3.1}, "energy_of_deforming_the_sheet_alone_eV": 0.7}, "path": {"about": "From above to below, in r²SCAN+rVV10 on the quicker settings. Energies count from the landing from above, and the images' include the smearing's entropy. Images are only roughly relaxed, on springs, and can lie a few per cent over a saddle. Of two humps in a hop that mirror each other only one was climbed.", "steps": [{"minimum_eV": 0.0, "height_A": 0.49, "nearest_neighbours_A": {"N": [1.48, 1.48, 1.48]}}, {"hop": "climbed", "top_eV": 0.74, "images_height_A": [0.49, 0.25, 0.0, -0.26, -0.49], "images_eV": [0.0, 0.24, 0.74, 0.24, 0.0], "images_cell_moment_muB": [0.0, 0.0, 0.0, 0.0, 0.0]}, {"minimum_eV": 0.0, "height_A": -0.49, "nearest_neighbours_A": {"N": [1.48, 1.48, 1.48]}}], "crosses_this_far_from_the_axis_A": 0.0}, "structures": {"about": "Cartesian positions in Å, from r²SCAN+rVV10, of the guest and then of 24 of the sheet's atoms about its way.", "cell": [[14.99, 0.0, 0.0], [-7.495, 12.982, 0.0], [0.0, 0.0, 14.0]], "empty": ["N 1.34 -0.77 -0.01", "B -1.26 2.15 0.11", "N 0.02 1.58 0.28", "N -1.25 3.61 0.11", "B 1.22 -2.18 0.00", "N 2.49 -2.88 0.02", "B 2.49 0.03 -0.01", "N 3.75 -0.72 -0.02", "B 1.28 2.18 0.11", "N 2.52 1.46 0.01", "B 0.00 4.33 0.10", "N 1.26 3.63 0.10", "B 3.74 -2.16 0.00", "B 3.76 2.18 -0.01", "N -3.75 -0.73 -0.11", "B -3.75 -2.17 -0.10", "N -2.51 -2.90 -0.10", "B -2.50 0.01 -0.12", "N -1.36 -0.81 -0.30", "B -3.75 2.16 0.00", "N -2.50 1.44 -0.01", "B 0.00 -4.34 0.01", "B -1.25 -2.20 -0.12", "N -0.01 -2.91 -0.02"], "landing_from_above": ["N 0.00 0.00 0.54", "N 1.21 -0.70 0.05", "B -1.24 2.13 0.05", "N 0.00 1.39 0.05", "N -1.24 3.58 -0.03", "B 1.23 -2.14 0.05", "N 2.48 -2.87 -0.02", "B 2.47 0.01 0.05", "N 3.72 -0.72 -0.03", "B 1.24 2.13 0.05", "N 2.50 1.44 0.11", "B 0.00 4.32 -0.05", "N 1.24 3.58 -0.03", "B 3.74 -2.16 -0.05", "B 3.75 2.16 0.06", "N -3.72 -0.72 -0.03", "B -3.74 -2.16 -0.05", "N -2.48 -2.87 -0.03", "B -2.47 0.01 0.05", "N -1.21 -0.70 0.05", "B -3.75 2.16 0.07", "N -2.50 1.44 0.12", "B 0.00 -4.32 0.07", "B -1.23 -2.14 0.05", "N 0.00 -2.88 0.12"], "top_of_the_path": ["N 0.00 0.00 0.00", "N 1.23 -0.71 0.00", "B -1.25 2.14 0.00", "N 0.00 1.41 0.00", "N -1.24 3.59 0.00", "B 1.23 -2.15 0.00", "N 2.49 -2.87 0.00", "B 2.48 0.01 0.00", "N 3.73 -0.72 0.00", "B 1.25 2.14 0.00", "N 2.50 1.44 0.00", "B 0.00 4.32 0.00", "N 1.24 3.59 0.00", "B 3.74 -2.16 0.00", "B 3.75 2.16 0.00", "N -3.73 -0.72 0.00", "B -3.74 -2.16 0.00", "N -2.49 -2.87 0.00", "B -2.48 0.01 0.00", "N -1.23 -0.71 0.00", "B -3.75 2.16 0.00", "N -2.50 1.44 0.00", "B 0.00 -4.33 0.00", "B -1.23 -2.15 0.00", "N 0.00 -2.89 0.00"]}, "run_times": ["r²SCAN+rVV10 relaxations of the perfect sheet's unit in VASP, at eight lattice constants (2 atoms): 412 s on 8 vCPUs (AMD EPYC).", "r²SCAN+rVV10 relaxation in VASP, with any trials of other spin states, 4 runs (71 to 72 atoms): 2,334 to 8,939 s each on 16 vCPUs (AMD EPYC, Intel Xeon).", "a search for resting places and paths, by the learned potential PET-MAD-S 1.6 (72 atoms): 165 s on 8 vCPUs (AMD EPYC).", "r²SCAN+rVV10 relaxation of one image across its path, in VASP, 3 runs (72 atoms): 451 to 503 s each on 16 vCPUs (Intel Xeon).", "r²SCAN+rVV10 search for a saddle in VASP, with the guest's vibrations and any trials of other spin states there (72 atoms): 1,883 s on 16 vCPUs (AMD EPYC).", "single points in VASP, with any trials of other spin states, by r²SCAN+rVV10, rev-vdW-DF2, RPBE+D3(0), 3 runs (71 to 72 atoms): 1,274 to 1,707 s each on 16 vCPUs (AMD EPYC).", "single points in VASP, with any trials of other spin states, by r²SCAN+rVV10, HSE06+D3(BJ), 3 runs (71 to 72 atoms): 507 to 922 s each on 32 vCPUs (AMD EPYC).", "single points in VASP, with any trials of other spin states, by r²SCAN+rVV10 (71 atoms): 1,390 s on 16 vCPUs (AMD EPYC).", "the guest's vibrations by finite differences, in r²SCAN+rVV10, in VASP (72 atoms): 471 s on 16 vCPUs (Intel Xeon).", "single points in VASP, with any trials of other spin states, by r²SCAN+rVV10, rev-vdW-DF2, RPBE+D3(0), 2 runs (1 to 2 atoms): 128 to 479 s each on 8 vCPUs (AMD EPYC).", "single points in VASP, with any trials of other spin states, by r²SCAN+rVV10, HSE06+D3(BJ), 2 runs (1 to 2 atoms): 149 to 303 s each on 8 vCPUs (AMD EPYC).", "single points in VASP, with any trials of other spin states, by r²SCAN+rVV10 (1 atoms): 145 s on 8 vCPUs (AMD EPYC).", "r²SCAN+rVV10 relaxation in VASP, with any trials of other spin states (2 atoms): 235 s on 8 vCPUs (AMD EPYC)."]}